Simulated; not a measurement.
{"formula": "MoCr2Ni9", "space_group": "P4/mmm", "property": "optical response and colour of a metal", "method": {"name": "r²SCAN", "program": "dft", "known_error": "In our tests on 21 metals, its reflectance near 633 nm missed the measured one by 4 percentage points in the median, but by 19 to 28 in copper, TiN and AuAl₂, and in an earlier test by 38 in VN."}, "notes": ["The spectrum is that of independent particles, without local fields or spin–orbit coupling. The free electrons' damping isn't calculated, but taken as 0.1 eV. The transitions between bands are smeared by 0.1 eV, and their lifetimes, which would smooth peaks and dips, are left out.", "A reflectance is a flat surface's at normal incidence, and the colour is that of its mirror reflection in daylight. They and ε are means over polarisations. The film is free-standing and has that mean ε, and the sunlight is AM1.5G. The sphere is far smaller than the wavelength, and a value for a range is a mean over photon energy.", "These are the figures of the magnetic order that is given, and can change much with that order. The plasma energy and colour can be far off if the moments are false.", "The lowest plasmon is taken as the first energy at which ε₁ rises through zero with an ε₂ under 2, or under 5 if that zero is sharp.", "The remaining notes are on the crystal's structure and ground state.", "r²SCAN puts the magnetic metals Cr, Fe and Co too low in energy beside many of their compounds, so one that has been made can seem unstable, most of all where that element is among its competing phases.", "r²SCAN can give a metal moments that are too large, or that the real one lacks, and can choose the wrong order."], "structure": {"cell": {"a": 3.562, "c": 10.655}, "sites": [["Mo", "1a", 0, 0, 0], ["Cr", "2g", 0, 0, 0.3391], ["Ni", "1c", 0.5, 0.5, 0], ["Ni", "2e", 0, 0.5, 0.5], ["Ni", "2h", 0.5, 0.5, 0.3329], ["Ni", "4i", 0, 0.5, 0.1661]], "relaxed_in": "r²SCAN", "starting_structure": "a calculated one from the Alexandria database"}, "values": {"unscreened_plasma_energy_of_free_electrons_eV": 3.03, "least_unscreened_plasma_energy_over_polarisations_eV": 2.18, "polarisation_of_plasmon_and_onset": "across c", "lowest_plasmon_eV": null, "interband_onset_eV": null, "reflectance_percent": {"450 nm": 67, "550 nm": 66, "633 nm": 65, "650 nm": 65}, "permittivity_at_633_nm": {"ε1": -2.8, "ε2": 40}, "interband_ε2": {"0.5 eV": 102, "0.75 eV": 69, "1 eV": 49, "1.25 eV": 43, "1.5 eV": 40, "2 eV": 39, "3 eV": 20, "5 eV": 6.8}, "plasmonic_quality_−ε1/ε2_at_633_nm": 0.07, "colour_CIELAB": {"L*": 85, "a*": 0, "b*": -1, "C*": 1}, "sunlight_absorbed_by_an_opaque_piece_percent": 34, "daylight_through_a_10_nm_film_percent": 11, "width_of_hyperbolic_range_eV": 0.0, "absorption_of_a_small_sphere_in_water_um2_per_um3": {"400 to 700 nm": 8.9, "700 to 1350 nm": 3.3}, "mean_interband_ε2_from_800_to_2500_nm": 56}, "ground_state": {"method": "r²SCAN", "program": "dft", "energy_above_hull_meV_per_atom": 41, "magnetic_order": "ferromagnetic"}, "notes_on_the_results": {"notes": ["The free electrons' plasma energy is 3.03 eV (3.4 across c and 2.2 along c). The plasmon is given for light polarised across c, where the crystal conducts best. That polarisation's ε₁ first rises through zero at 0.97 eV, but with an ε₂ of 48 that is too damped to count as a plasmon. That polarisation has no plasmon up to 24 eV.", "For light polarised across c, the ε₂ of the transitions between bands is already over 1 at 0.3 eV, the lowest energy that is looked at, so no onset is given.", "The absorption of a small sphere of it in water has no strong, clear peak between 0.5 and 5 eV, but rises to 77 μm² per μm³ by 5 eV. The sphere's plasmon needs ε₁ near −3.5 and a small ε₂.", "From 0.3 eV, the lowest energy that is looked at, to 0.64 eV, ε₁ is negative for one polarisation and positive for another, and that is the widest of several such stretches. But to count as hyperbolic it has to be larger in size than ε₂ in both, and no such range is 0.05 eV wide. Within that stretch it comes nearest at 0.40 eV, where ε is −64 + 137i across c and 29 + 140i along c."]}, "run_times": {"this_property": ["r²SCAN single point with independent-particle optics (12 atoms, 784 k-points, 196-point k-mesh for the optics, 213 bands, k·p interpolation between the k-points, spin-polarised): 2.1 min on 16 vCPUs (Intel Xeon)."]}}